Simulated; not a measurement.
{"formula": "NaSrAmWO6", "space_group": "Cm", "property": "refractive index and optical absorption", "method": {"name": "r²SCAN by independent particles, moved to HSE06's gap, without excitons, local fields, phonons or spin–orbit coupling", "program": "dft", "known_error": "In our test on PbTe, whose gap spin–orbit coupling nearly closes, this method falsely made it a solar cell of 28% efficiency."}, "notes": ["Spin–orbit coupling, which is left out, splits a partly filled f shell, and may change the gap and this spectrum markedly.", "The onsets share the error of HSE06's gap. We have no test on such magnets, and in our tests on four magnetic dioxides of actinides HSE06 missed the measured gap by 0.3 eV on average.", "Coordinates of k are in the reciprocal axes of the conventional cell.", "The remaining notes are on the crystal's structure and ground state.", "Nearly all the compounds of Am from which the hull is built are copies of like elements' compounds, so a missing competing phase is likelier than usual.", "A partly filled 5f shell has several states in r²SCAN, and a calculation can end in one that is up to 0.1 eV per atom above the lowest, with another gap and another ranking of the magnetic orders. An order of the 5f electrons can distort a crystal far more here than it really does: in our tests it strained a cubic one by 3.5%. In our tests against measurement, r²SCAN bound trivalent americium too weakly, by about 0.8 eV for each Am atom, and tetravalent by 0.4. So it can make americium divalent where it really isn't.", "The ground state's moments on americium are the spins alone, without the orbital moments that spin–orbit coupling brings. In trivalent americium, the usual kind, the orbital moment cancels the spin, so americium may really have no moment.", "r²SCAN puts the filled 5f levels of americium too high and the empty ones too low, so the real gap may be much wider than r²SCAN's, as it was by 1.5 to 2 eV in our tests of three dioxides.", "The ground state's two gaps alone don't show whether spin–orbit coupling has inverted the bands.", "With spin–orbit coupling a gap in r²SCAN is usually too narrow, unless the bands are inverted, so it needn't be nearer the real one than the gap without.", "r²SCAN can choose the wrong magnetic order, or give one to a crystal that really has none."], "caution": "Some of these results are doubtful; see the notes after them.", "values": {"refractive_index_at_long_wavelengths": 2.0, "electronic_permittivity": 4.0, "refractive_index_at_589_nm": 2.05, "refractive_index_at_589_nm_by_polarisation": {"along b": 2.03, "at 5° from c": 2.04, "nearly perpendicular to the bc plane": 2.08}, "birefringence_at_long_wavelengths": 0.045, "birefringence_at_589_nm": 0.053, "abbe_number": 23, "onset_of_direct_absorption_at_1_per_μm_eV": 3.17, "onset_above_band_gap_eV": 0.12, "onset_of_direct_absorption_at_10_per_μm_eV": 3.22, "direct_absorption_at_589_nm_per_μm": 0, "efficiency_of_an_ideal_solar_cell_0.5_μm_thick_by_direct_absorption_percent": 2.3}, "structure": {"cell": {"a": 9.812, "b": 5.686, "c": 5.777, "beta": 123.88}, "sites": [["Na", "2a", 0, 0, 0], ["Sr", "2a", 0.2467, 0, 0.7337], ["Am", "2a", 0.7516, 0, 0.2777], ["W", "2a", 0.5009, 0, 0.4983], ["O", "2a", 0.2825, 0, 0.1852], ["O", "2a", 0.7185, 0, 0.8416], ["O", "4b", 0.0712, 0.2751, 0.332], ["O", "4b", 0.4419, 0.2488, 0.6496]], "relaxed_in": "r²SCAN", "starting_structure": "a guess, made by putting other elements into another crystal's structure, with its cell estimated from like compounds, by learned potentials and a fit to DFT's volumes"}, "ground_state": {"method": "r²SCAN", "program": "dft", "energy_above_hull_meV_per_atom": 53, "magnetic_order": "ferromagnetic"}, "notes_on_the_results": {"notes": ["Spin–orbit coupling takes much of r²SCAN's gap, so this spectrum, which lacks it, may be far from the real one.", "Every transition is moved up by 2.57 eV, which makes the least direct gap 3.17 eV, as in HSE06. The band gap in HSE06 is 3.05 eV, and without phonons nothing is absorbed between the two.", "The transition across r²SCAN's least direct gap, at a point near k = (0, 0.69, 0), is weak: its Kane energy 2|p|²/m is 0.02 eV, as a mean over polarisations. No transition at that point up to 3.0 eV higher has a mean Kane energy of 1 eV. But absorption is strong just above that gap, so the transition across the least direct gap doesn't describe the edge.", "The polarisations' onsets lie close together: their spread, from where one reaches 1 per μm to where all do, is 0.01 eV.", "Up to 10 eV, the mean ε₂, smoothed by 0.1 eV, has peaks of 1.2 at 3.3 eV, 0.27 at 4.0 eV, 1.4 at 5.3 eV and 6.2 at 8.0 eV.", "Sunlight (AM1.5G) offers 1.6 mA/cm² above the band gap of 3.05 eV, of which a film 500 nm thick on a mirror, with no reflection at its front, absorbs 0.9 by direct transitions. With only the radiative loss of a perfect absorber with that gap, a film's efficiency would be 2.3%. That is as uncertain as the absorption near the edge.", "The shift exceeds the gap that it corrects, so the strength of the absorption near the edge is uncertain. Where that absorption is strong, the index is uncertain too, even at long wavelengths. In a magnet one shift for all transitions is crude, and those within an ion's own shell, which colour many such crystals, are missing. With Am, spin–orbit coupling could lower the edge by anything from almost nothing to about 1.2 eV, and no value from this spectrum is corrected for that. If p, d or f levels of Am and W form a band edge, spin–orbit coupling mixes them, which can brighten a weak or forbidden transition, though not one that parity forbids. r²SCAN misplaces the f levels of Am, so the transitions from or to them are unreliable.", "The remaining notes are on the crystal's structure and ground state.", "The crystal's relaxation began in space group F-43m with 10 atoms in the primitive cell, and didn't keep that symmetry."]}, "run_times": {"this_property": ["HSE06 single point with band energies, 2 runs (10 atoms, 60 k-points, bands at 9 k-points, spin-polarised): 2.7 to 5.5 min each on 16 vCPUs (Intel Xeon).", "PBEsol+U single point, 2 runs (10 atoms, 3×3×3 k-mesh, spin-polarised): 11 to 22 s each on 4 vCPUs (Intel Xeon).", "PBEsol+U search for the lowest filling of the orbitals (10 atoms, 3×3×3 k-mesh, spin-polarised, light settings): 43 s on 4 vCPUs (Intel Xeon).", "r²SCAN single point with independent-particle optics, 2 runs (10 atoms, 8×8×8 k-mesh, spin-polarised): 2.3 min (1 k-point for the optics, 36 empty bands) and 9.8 min (52 empty bands, k·p interpolation between the k-points) on 16 vCPUs (Intel Xeon).", "Together these used 5.5 vCPU-hours."]}}